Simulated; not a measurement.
{"formula": "SiS2", "space_group": "Ibam", "property": "electronic permittivity and Born charges", "method": {"name": "HSE06 perturbation theory, with the ions held, on the structure from r²SCAN+rVV10", "program": "dft", "known_error": "In our tests of HSE06 on 19 crystals without moments, the electronic permittivity was typically 2% from the measured one, and at worst 35% too low."}, "notes": ["The indices and the reflectance, at normal incidence, hold well below the gap and above the vibrations, and the polarisability is by Clausius and Mossotti's relation. A single permittivity is a mean over directions, and the single index and the reflectance follow from the mean electronic permittivity. The principal indices are listed lowest first, and the birefringence is their spread.", "Tensors have x along a and y in the plane of a and b, and a Born tensor is that of the atom at its site's listed position, with a row for each direction of the field.", "The structure's stability wasn't tested in HSE06.", "The remaining notes are on the crystal's structure and ground state.", "The crystal lies 7 meV per atom above another structure of this formula, one from the Materials Project in space group P2_1/c, whose strongest bonds, judged by their lengths, form layers.", "A real form can lie above another if it is made at high pressure or temperature. DFT can also misrank two forms, as r²SCAN puts rutile above anatase, and hcp Co above bcc.", "The gap in r²SCAN+rVV10 is typically 20 to 30% too narrow, by our tests."], "caution": "The crystal's structure or ground state is in some doubt; see the notes after the results.", "structure": {"cell": {"a": 5.537, "b": 9.542, "c": 5.524}, "sites": [["Si", "4a", 0, 0, 0.25], ["S", "8j", 0.211, 0.1185, 0]], "relaxed_in": "r²SCAN+rVV10", "starting_structure": "a calculated one from the Alexandria database"}, "values": {"electronic_permittivity": 3.85, "refractive_index": 1.96, "principal_refractive_indices": [1.825, 1.864, 2.175], "birefringence": 0.35, "reflectance_below_the_gap": 0.105, "electronic_polarisability_Å3_per_formula_unit": 8.48, "electronic_permittivity_tensor": [[3.33, 0, 0], [0, 3.48, 0], [0, 0, 4.73]], "born_charges_e": [{"site": "Si", "mean": 2.4, "tensor": [[1.47, 0, 0], [0, 1.53, 0], [0, 0, 4.21]]}, {"site": "S", "mean": -1.2, "tensor": [[-0.73, -0.33, 0], [-0.4, -0.77, 0], [0, 0, -2.1]]}]}, "ground_state": {"method": "r²SCAN+rVV10", "program": "dft", "energy_above_hull_meV_per_atom": 7, "magnetic_order": "none"}, "notes_on_the_results": {"notes": ["The remaining notes are on the crystal's structure and ground state.", "The crystal's relaxation moved far from the starting structure."]}, "run_times": {"this_property": ["HSE06 single point (6 atoms, 16 k-points): 5 s on 16 vCPUs (AMD EPYC).", "HSE06 DFPT permittivity and Born charges with their ground state (6 atoms, 16 k-points): 68 s on 16 vCPUs (AMD EPYC).", "HSE06 DFPT permittivity and Born charges with their ground state (6 atoms, 75 k-points, 144-point k-mesh for the field's response in a reduced basis, 3×3×3 k-mesh for the exact exchange in that response): 39 min on 32 vCPUs (Intel Xeon).", "Together these used 21 vCPU-hours."]}}